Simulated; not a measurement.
{"formula": "C16H14O4", "space_group": "Cc", "property": "relaxed structure and formation energy", "method": {"name": "r²SCAN+rVV10", "program": "dft", "known_error": "On molecular and organic crystals with hydrogen in our tests, none with a Hubbard U, it put 14 formation energies 0.1 eV per atom below their measured enthalpies, and made volumes 5% too small, on average. Its competing phases and elements may have used any of our builds. Put on one zero, their energies agreed within 0.13 meV per atom in nine of ten, but about one magnetic run in fifty ended in another state."}, "notes": ["The hull is built from a list of measured and predicted phases of these elements, in the same method. Most of those were relaxed by a learned potential and then loosely by DFT, which in a few left the potential's cell as it was.", "The formation energy leaves out zero-point energy, which matters with so much hydrogen.", "The cohesive energy is relative to free atoms, and not to free molecules.", "An organic compound can lie far above the hull and still keep, since its bonds change only over high barriers.", "The groups are judged by their atoms' distances, and leave out bonds to metals.", "A label such as C1 counts that element's sites, in the structure's order.", "The formation energy is relative to graphite, H₂ molecules and O₂ molecules.", "Our list of phases has no other structure of this formula, so none was compared.", "In a crystal of molecules, the gap in r²SCAN+rVV10 was typically 35 to 45% narrower than by G₀W₀ in our tests."], "values": {"formation_energy_eV_per_atom": -0.198, "energy_above_hull_meV_per_atom": 235, "cohesive_energy_eV_per_atom": 5.12, "band_gap_eV": 3.21, "gap_is_direct": false, "least_direct_gap_eV": 3.24, "density_g_per_cm3": 1.47, "volume_Å3_per_atom": 8.95, "magnetic_order": "none", "covalent_groups_of_non_metals_per_formula_unit": {"C16H14O4": 1}, "dimensions_of_bonding": 0, "is_polar": true, "nearest_neighbours_Å": {"C–H": 1.08, "C–O": 1.22, "C–C": 1.38}, "neighbours": {"C1 and C15": "2 H at 1.09 to 1.10 Å (108 to 109° apart), 1 O at 1.42 to 1.43 Å and 1 C at 1.50 Å (O–C–C 108°)", "C2 and C16": "1 H at 1.11 Å, 1 O at 1.22 Å and 1 C at 1.46 Å (O–C–C 124 to 125°)", "C3 and C14": "3 C at 1.40 to 1.46 Å", "C4, C6, C7, C8, C9, C10, C11 and C12": "1 H at 1.08 to 1.09 Å and 2 C at 1.38 to 1.40 Å (C–C–C 119 to 121°)", "C5 and C13": "1 O at 1.35 Å and 2 C at 1.40 Å", "H1, H2, H3, H4, H5, H6, H7, H8, H9, H10, H11, H12, H13 and H14": "1 C at 1.08 to 1.11 Å", "O1 and O2": "2 C at 1.35 to 1.43 Å (118° apart)", "O3 and O4": "1 C at 1.22 Å"}, "lowest_mixture_of_other_formulas": [{"formula": "C", "share_of_atoms": 0.426}, {"formula": "H2O", "space_group": "R-3", "share_of_atoms": 0.353, "formation_energy_eV_per_atom": -1.067, "structure_is_from": "the Materials Project"}, {"formula": "CH4", "space_group": "I-43m", "share_of_atoms": 0.221, "formation_energy_eV_per_atom": -0.258, "structure_is_from": "the Materials Project"}], "energy_above_that_mixture_meV_per_atom": 235}, "structure": {"cell": {"a": 15.691, "b": 11.028, "c": 7.695, "beta": 113.85}, "sites": [["C", "4a", 0, 0.0185, 0], ["C", "4a", 0.0008, 0.3318, 0.7385], ["C", "4a", 0.0961, 0.346, 0.8802], ["C", "4a", 0.1173, 0.4349, 0.0205], ["C", "4a", 0.1205, 0.1263, 0.2452], ["C", "4a", 0.1446, 0.2215, 0.3767], ["C", "4a", 0.1674, 0.2708, 0.8766], ["C", "4a", 0.1885, 0.0449, 0.2409], ["C", "4a", 0.208, 0.4504, 0.1539], ["C", "4a", 0.2362, 0.2333, 0.5041], ["C", "4a", 0.2576, 0.2839, 0.009], ["C", "4a", 0.2795, 0.0572, 0.3723], ["C", "4a", 0.2782, 0.3746, 0.148], ["C", "4a", 0.3045, 0.1511, 0.5058], ["C", "4a", 0.3957, 0.4793, 0.4036], ["C", "4a", 0.3997, 0.1653, 0.6472], ["H", "4a", 0.0215, 0.0676, 0.576], ["H", "4a", 0.0304, 0.0262, 0.8951], ["H", "4a", 0.0621, 0.4922, 0.0248], ["H", "4a", 0.0911, 0.2849, 0.373], ["H", "4a", 0.1503, 0.2021, 0.7671], ["H", "4a", 0.1709, 0.026, 0.635], ["H", "4a", 0.2226, 0.4815, 0.7635], ["H", "4a", 0.2555, 0.3071, 0.6061], ["H", "4a", 0.3142, 0.2275, 0.0086], ["H", "4a", 0.3329, -0.0055, 0.3726], ["H", "4a", 0.365, 0.4667, 0.5073], ["H", "4a", 0.3717, 0.4335, 0.8322], ["H", "4a", 0.4116, 0.2457, 0.7405], ["H", "4a", 0.4472, 0.1182, 0.2687], ["O", "4a", 0.0292, 0.1187, 0.1286], ["O", "4a", 0.3689, 0.3825, 0.2695], ["O", "4a", 0.4635, 0.0956, 0.6691], ["O", "4a", 0.4792, 0.2301, 0.0951]], "relaxed_in": "r²SCAN+rVV10", "before_relaxation": {"source": "a measured one from the Crystallography Open Database", "space_group": "Cc", "cell": {"a": 16.024, "b": 11.3, "c": 7.801, "beta": 114.79}, "sites": [["C", "4a", 0, 0.0177, 0], ["C", "4a", 0.0035, 0.3315, 0.738], ["C", "4a", 0.0987, 0.3462, 0.8812], ["C", "4a", 0.1196, 0.4335, 0.0191], ["C", "4a", 0.1207, 0.1242, 0.2434], ["C", "4a", 0.1448, 0.2177, 0.3719], ["C", "4a", 0.1688, 0.2738, 0.879], ["C", "4a", 0.1871, 0.0449, 0.2396], ["C", "4a", 0.2098, 0.4499, 0.1538], ["C", "4a", 0.2361, 0.2305, 0.4989], ["C", "4a", 0.2582, 0.2872, 0.0116], ["C", "4a", 0.2777, 0.0578, 0.3696], ["C", "4a", 0.279, 0.3764, 0.1493], ["C", "4a", 0.3033, 0.1504, 0.5009], ["C", "4a", 0.3963, 0.4803, 0.4027], ["C", "4a", 0.3991, 0.1642, 0.6412], ["H", "4a", 0.0214, 0.0571, 0.571], ["H", "4a", 0.0261, 0.0235, 0.9057], ["H", "4a", 0.072, 0.4825, 0.0216], ["H", "4a", 0.0995, 0.2717, 0.3725], ["H", "4a", 0.1548, 0.2143, 0.7849], ["H", "4a", 0.1703, 0.0171, 0.649], ["H", "4a", 0.2239, 0.49, 0.7468], ["H", "4a", 0.2533, 0.2946, 0.5859], ["H", "4a", 0.3053, 0.2368, 0.0101], ["H", "4a", 0.3228, 0.0032, 0.3696], ["H", "4a", 0.3705, 0.4693, 0.4967], ["H", "4a", 0.3731, 0.4439, 0.836], ["H", "4a", 0.4134, 0.231, 0.7224], ["H", "4a", 0.4563, 0.1276, 0.2571], ["O", "4a", 0.029, 0.1165, 0.1266], ["O", "4a", 0.3693, 0.3846, 0.271], ["O", "4a", 0.4607, 0.0969, 0.6603], ["O", "4a", 0.4813, 0.2294, 0.0972]]}}, "measured": ["Measured at 100 K: a = 16.024 Å, b = 11.300 Å, c = 7.801 Å and β = 114.79° (Acta Crystallographica E, 2007; COD 2212915). The relaxed volume is 5.0% smaller. In the measured cell, the relaxed fractional coordinates put every atom but H within 0.06 Å of its measured place, and every H within 0.22 Å. A measured place of H is often rough, above all where it was found with X-rays, which hardly see H and put it too near the atom that it is bonded to."], "notes_on_the_results": {"notes": ["DFT reaches this structure both by itself and after a learned potential has taken the relaxation's first steps. No distortion of lower symmetry was looked for, except any that an order of spins or orbitals brings, so the crystal may be unstable against one.", "Its volume ends 5% smaller than in the measured structure from which it began. The calculation leaves out thermal and zero-point expansion.", "The strongest bonds, judged by their lengths, form separate C₁₆H₁₄O₄ groups, and the shortest contact between those is H–H at 2.27 Å. Between atoms other than H it is C–O at 2.97 Å.", "No moments survive from a start with parallel spins.", "The band gap is indirect, from a point near k = (0.03, 0, 0.2) to a point near k = (0.59, 0, −0.43). At their nearest, the two edges' k-points lie 0.27 Å⁻¹ apart. The least direct gap lies at a point near k = (0.33, 0, −0.33). Here k is in the reciprocal axes of the conventional cell."]}, "run_times": {"relaxation_and_ground_state": ["The learned potential PET-MAD, first guess at the structure, which DFT may not use (68 atoms): 42 s on 4 vCPUs (AMD EPYC).", "r²SCAN+rVV10 single point, 2 runs (68 atoms, 18 k-points, spin-polarised): 29 to 31 s each on 16 vCPUs (Intel Xeon).", "r²SCAN+rVV10 relaxation, 4 runs (68 atoms): from 23 s (24 k-points, 2 steps) to 2.2 min (18 k-points, 13 steps) on 16 vCPUs (Intel Xeon), summing to 3.8 min.", "r²SCAN+rVV10 single point with band energies, 3 runs (68 atoms, 24 k-points): from 35 s (bands at 15 k-points) to 58 s (bands at 52 k-points) on 16 vCPUs (Intel Xeon), summing to 2.2 min.", "Together these used 1.9 vCPU-hours."]}}